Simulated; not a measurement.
{"formula": "Ga3AlN4", "space_group": "Cm", "property": "a calculation that gave no result", "of": {"calculation": "a search for hops in a learned potential", "settings": {"ion": "Al", "by": "interstitial"}}, "method": {"name": "a search for hops in a learned potential, for the crystal as relaxed in r²SCAN", "program": "UPET 0.3.1, and the DFT code"}, "notes": ["The remaining notes are on the crystal's structure and ground state.", "The gap in r²SCAN is typically 20 to 30% too narrow, by our tests."], "structure": {"cell": {"a": 11.647, "b": 3.164, "c": 5.477, "beta": 118.05}, "sites": [["Ga", "2a", 0, 0, 0], ["Ga", "2a", 0.2487, 0, 0.5817], ["Ga", "2a", 0.498, 0, 0.4964], ["Al", "2a", 0.7482, 0, 0.0808], ["N", "2a", 0.1908, 0, 0.1837], ["N", "2a", 0.4379, 0, 0.7712], ["N", "2a", 0.6879, 0, 0.6937], ["N", "2a", 0.9332, 0, 0.2651]], "relaxed_in": "r²SCAN", "starting_structure": "an ordered model of a disordered alloy, made by putting other elements into a structure from the Materials Project or the Crystallography Open Database and relaxing it with the learned potential PET-OMat"}, "ground_state": {"method": "r²SCAN", "program": "dft", "energy_above_hull_meV_per_atom": 4, "magnetic_order": "none"}, "notes_on_the_results": {"notes": ["No barrier is given for interstitial Al, since the search in the learned potential failed to reach the saddle of a hop that may decide the barrier, and a second search, in PET-OMat, gave no sound path either. So DFT had no sound path to calculate. The search ran in the learned potential PET-MAD, in a supercell of 72 atoms that repeats every 9.5 Å, with the crystal's lattice held. The interstitial and its saddles were then relaxed again in a cell of 288 atoms (14.0 Å), whose energies are given. The potential has no notion of charge. The interstitial can rest in several forms. Form A is at (0.85, 0.50, 0.00), with 3 N at 1.88 to 1.91 Å, 2 more N at 2.33 Å and 4 Ga at 2.36 to 2.59 Å. Form B, which is 0.07 eV higher, is at (0.59, 0.50, 0.76), with 3 N at 1.92 Å, 2 more N at 2.33 Å and 4 Ga at 2.37 to 2.59 Å. Form C, which is 0.06 eV higher, is a pair of Al atoms 2.50 Å apart that share one Al site. Form D, which is 0.13 eV higher, is at (0.85, 0.00, 0.52), with 3 N at 1.89 Å and 5 Ga at 2.38 to 2.56 Å. Energies are counted from the interstitial's lowest form. The interstitial's lowest hops are one from form A to form C, of 0.98 Å, with its saddle at 0.18 eV; one from form A to form A, of 3.16 Å along b, at 1.17 eV; one from form A to form D, of 3.24 Å along ⟨011⟩, at 1.37 eV; one from form A to form D, of 3.09 Å along ⟨011⟩, at 1.38 eV; one from form C to form D, in which 2 atoms move together, by 3.42 and 0.98 Å, at 1.44 eV. Of 40 candidate hops, 23 were followed to a saddle, and 5 of those proved to be several hops in a row. As the potential relaxes them, without DFT, the hops that it followed to a saddle cross the crystal along b at 1.17 eV, which is at best an upper limit. That figure doesn't count as a value. Halfway along, and roughly relaxed by the potential in the smaller cell, one hop whose saddle wasn't reached lies at 0.30 eV. The search broke down there, so that is no result. Its band had its highest image at 1.95 eV when given up, which is no result either. The search was then repeated with PET-OMat as the potential. As the potential relaxes them, without DFT, the hops that it followed to a saddle cross the crystal along b at 0.75 eV, which fails a check and may be far off. That figure doesn't count as a value. Halfway along, and roughly relaxed by the potential in the smaller cell, one hop whose saddle wasn't reached lies at 0.17 eV (though its saddle is probably over 0.87). The search broke down there, so that is no result. Its band had its highest image at 34.25 eV when given up, which is no result either. Every barrier, place, length and energy here, but the perfect crystal's, comes from structures that the learned potential relaxed and DFT didn't. Fixed settings of the search for hops, unless a run says otherwise: BFGS relaxes the defect's forms to 0.015 eV/Å or for 150 steps, whichever comes first. A band starts with 5 to 9 images between its ends, and has springs of 1 eV/Å² and the improved tangent. FIRE moves it to 0.3 eV/Å or for 25 steps, and then, with its top image climbing and looser limits for the others, to 0.04 eV/Å or for 80 steps. A band that passes a resting place is split there. A top image that hasn't settled is then moved on its own, by BFGS. A hop is given up if its ends relax to other places, if over 0.12 eV/Å is left on its top image, or if an atom jumps over 2.2 Å between images. In a larger cell BFGS relaxes each form and saddle to 0.01 eV/Å or for 110 steps, with a saddle kept from moving along its band. Any band still running 120 minutes into the search is stopped, and so is any relaxation at 180 minutes. Within one search, any second potential only recalculates the energies, with no atom moved, and its figures aren't given here."]}, "run_times": {"this_calculation": ["The learned potential PET-MAD, relaxations and nudged elastic bands for an interstitial's hops (73 atoms, at least 23 paths, minima and saddles relaxed again with 289 atoms): 93 min on 16 vCPUs (AMD EPYC).", "The learned potential PET-OMat, relaxations and nudged elastic bands for an interstitial's hops (73 atoms, at least 10 paths, minima and saddles relaxed again with 289 atoms): 52 min on 16 vCPUs (Intel Xeon).", "Together these used 39 vCPU-hours."]}}